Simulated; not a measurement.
{"material": "A free film of monoclinic (P2₁/c) Hf0.5Zr0.5O2 with (110) faces, 5 layers of cations thick, at its crystal's own lattice, bare", "series": ["A free film of monoclinic (P2₁/c) Hf0.5Zr0.5O2 with (110) faces, at its crystal's own lattice, bare. What changes is the thickness.", "A free film of a compound in the phase monoclinic (P2₁/c) with (110) faces, 5 layers of cations thick, at its crystal's own lattice, bare. What changes is the compound.", "A free film of Hf0.5Zr0.5O2 with faces that come from the fluorite cube's {110}, 5 layers of cations thick, at its crystal's own lattice, bare. What changes is the phase and its face."], "method": "Plane-wave PAW DFT in VASP 6.6.1, with static nuclei and a 600 eV cutoff, on a neutral periodic film of Zr5Hf5O20 with 14 Å of vacuum and a dipole correction. It was cut from the crystal's r²SCAN+rVV10 structure (indexed on a cell of 5.109, 5.208 and 5.269 Å at 90.0°, 99.2° and 90.0°), with a face of 5.269 × 7.295 Å at 96.4°. Hf and Zr fill alternate planes, which cross the film. Energies are on a 2×1 k-mesh that is shifted off Γ. Levels are on a 2×2 one with Γ, which can miss a band's edge, and so are HSE06's energies, as differences from r²SCAN+rVV10's. One-shot HSE06 is HSE06's energy and levels on r²SCAN+rVV10's orbitals, without self-consistency. There is no vibrational energy, substrate or electrode. The learned potential PET-MAD, with an electrostatic term of ours, relaxed 948 arrangements of a face on 2 cuts between the layers of cations, with the inside held, and then 21 whole films. With its steps, r²SCAN+rVV10 relaxed 3 structures, and this is the lowest that keeps the phase. The others ended +0.10 and +0.12 eV from it. No larger cell was searched, and no other phase unless the film fell into it. Every atom was free, with no symmetry. The other functionals' values are single points on that structure and on its crystal's. By our own marks, a film keeps its phase if at most a twentieth of its middle layers' bonds break, as few are new, and as vectors they lie within 0.42 Å of the crystal's on average. A bond that moves by over 1.2 Å counts as broken.", "known_errors": ["r²SCAN+rVV10's bare surface energies, as means over Wulff shapes, against 17 measured on oxides, nearly all by calorimetry on powders: 28% off on average (our mark is 25%), and 7 are too large in size; the changes between them are 79% off (mark 50%), and 37 of 49 go the right way. This missed our marks. The measurements disagree too: monoclinic ZrO2 has 3.45 J/m² by its heat of solution (Radha et al., 2009), and 1.93 by that of adsorbing water (Drazin and Castro, 2015).", "r²SCAN+rVV10's shifts of the outer atoms, against 18 from diffraction on TiO2, Al2O3, MgO and ZnO: 64% off on average (our mark is 40%), and 12 are too large in size; 16 of 18 have the right sign. This missed our marks.", "The crystals' ionisation energies in HSE06, one-shot or self-consistent, against 9 from photoemission on oxides and GaN: 7% off on average (our mark is 10%), and 3 are too large in size; the changes between them are 71% off (mark 50%), and 24 of 27 go the right way. This missed our marks.", "A search with twice the effort, from another seed, found a lower form, by over 0.02 J/m², in 0 of 40 bare films that keep their phase. The largest gain was 0.00 J/m², or 0% of their mean surface energy.", "The records give the forms so found, but a film with no such start may have missed as much.", "In PBEsol, Quantum ESPRESSO's energies for each area differ from VASP's by 1.1% on average, in 82 of our bare films.", "On average over the 306 of our bare Hf0.5Zr0.5O2 films that had both, one-shot HSE06 differs from self-consistent HSE06 by 0.2% in the energy for each area, +0.05 eV (+0.6%) in the ionisation energy and +0.13 eV (+2.4%) in the gap."], "thickness_at_the_crystal's_density_nm": 0.91, "r²SCAN+rVV10_phase": "Of the 39 bonds that its middle has as cut, it has broken 0, and it has made 0 new. As vectors they lie 0.12 Å from the crystal's. The coordination there is 6.7. So it keeps its phase.", "energies": {"about": "The film's energy over that of its crystal, for the area of its two faces, so it's their mean.", "surface_energy_J_per_m2": {"r²SCAN+rVV10": 1.996, "r²SCAN": 1.767, "PBEsol": 1.665, "LDA": 1.895, "one-shot HSE06": 1.649, "HSE06": 1.646, "spread_as_percent_of_the_main_value": 18}, "the_compound's_usual_phase": "monoclinic (P2₁/c)", "the_film's_energy_over_that_phase's_crystal_meV_per_cation": {"r²SCAN+rVV10": 952.3, "r²SCAN": 842.8, "PBEsol": 794.1, "LDA": 903.8, "one-shot HSE06": 786.5, "HSE06": 784.9}, "its_own_crystal's_part_of_that_meV_per_cation": {"r²SCAN+rVV10": 0.4, "r²SCAN": 0.3, "PBEsol": 0.1, "LDA": 0.3, "one-shot HSE06": 0.1, "HSE06": 0.1}}, "r²SCAN+rVV10_stress": {"about": "The film's stress beyond its crystal's, as the mean of its two faces. It's positive where a face would shrink, and x is along the cell's first axis.", "surface_stress_N_per_m": {"xx": -0.41, "yy": 4.15, "xy": 0.19}}, "levels_eV": {"the_top's_vacuum_over_the_bottom's": {"r²SCAN+rVV10": -0.09, "r²SCAN": -0.1, "PBEsol": -0.1, "LDA": -0.08, "HSE06": -0.09}, "about_the_edges": "Against the vacuum beside each face. The film's own edges are its last filled and first empty levels, wherever in the film they lie. The crystal's edges are those of the bulk, placed by the mean potential at the middle layers' cations, so they leave out surface states and confinement.", "the_film's_own_edges": {"r²SCAN+rVV10": {"top": {"ionisation_energy": 5.6, "electron_affinity": 1.78}, "bottom": {"ionisation_energy": 5.7, "electron_affinity": 1.87}, "gap": 3.83}, "one-shot HSE06": {"top": {"ionisation_energy": 6.37, "electron_affinity": 1.46}, "bottom": {"ionisation_energy": 6.46, "electron_affinity": 1.55}, "gap": 4.91}, "HSE06": {"top": {"ionisation_energy": 6.3, "electron_affinity": 1.53}, "bottom": {"ionisation_energy": 6.39, "electron_affinity": 1.62}, "gap": 4.77}}, "the_crystal's_edges": {"r²SCAN+rVV10": {"top": {"ionisation_energy": 6.16, "electron_affinity": 1.84}, "bottom": {"ionisation_energy": 6.26, "electron_affinity": 1.93}, "gap": 4.32}, "one-shot HSE06": {"top": {"ionisation_energy": 6.89, "electron_affinity": 1.39}, "bottom": {"ionisation_energy": 6.99, "electron_affinity": 1.48}, "gap": 5.5}, "HSE06": {"top": {"ionisation_energy": 6.82, "electron_affinity": 1.41}, "bottom": {"ionisation_energy": 6.91, "electron_affinity": 1.5}, "gap": 5.41}}}, "r²SCAN+rVV10_structure": {"about": "Coordinations are Hoppe's effective ones, with their weighted bond lengths. An anion's charge is Bader's, with its hydrogens'. A face's anions are those down to 1.2 Å under its outer layer of cations.", "space_group_within_0.05_A": "P1", "its_cut_leaves_two_like_faces": false, "the_crystal": {"coordination": 6.7, "bond_A": 2.134, "bader_charge_e": 2.66, "anions": ["4 O on 3 cations at 2.09 Å, -1.31 e", "4 O on 4 cations at 2.20 Å, -1.36 e"]}, "layers_of_cations_from_the_top": {"coordination": [5.3, 6.5, 6.7, 6.7, 4.4], "bond_A": [2.072, 2.131, 2.127, 2.146, 2.04], "bader_charge_e": [2.59, 2.64, 2.66, 2.65, 2.57]}, "spacings_between_them_A": [1.31, 2.195, 1.602, 1.869], "their_changes_from_the_crystal's_percent": [-13.4, 4.0, 5.9, -11.4], "each_face's_anions_and_any_foreign_ones_inside": {"top": ["1 O on 2 cations at 1.99 Å, -1.24 e", "4 O on 3 cations at 2.11 Å, -1.31 e"], "bottom": ["2 O on 2 cations at 2.01 Å, -1.25 e", "2 O on 3 cations at 2.18 Å, -1.34 e"]}, "cell_A": [[5.269, 0.0, 0.0], [-0.817, 7.249, 0.0], [0.0, 0.0, 22.2]], "fractional_positions": {"O": "0.4571 0.0265 0.6842; 0.9812 0.0456 0.6806; 0.5918 0.4303 0.6787; 0.1152 0.5301 0.6677; 0.8380 0.7671 0.6193; 0.3512 0.8410 0.5918; 0.9849 0.2559 0.5892; 0.4746 0.2414 0.5844; 0.5562 0.5441 0.5252; 0.0613 0.5646 0.5200; 0.7069 0.9513 0.5170; 0.2235 0.0471 0.4841; 0.8948 0.2753 0.4617; 0.3981 0.3917 0.4304; 0.5777 0.7676 0.4229; 0.0716 0.7575 0.4214; 0.7764 0.4424 0.3581; 0.6143 0.0581 0.3563; 0.1400 0.0666 0.3536; 0.3365 0.5872 0.3158", "Hf": "0.1671 0.8151 0.6672; 0.7038 0.0188 0.6090; 0.2410 0.3164 0.5125; 0.7892 0.5303 0.4442; 0.3392 0.8325 0.3558", "Zr": "0.2646 0.2701 0.6629; 0.7790 0.4887 0.6031; 0.3469 0.7955 0.5019; 0.8732 0.0158 0.4259; 0.4270 0.3313 0.3459"}}, "run_times": ["a crystal's r²SCAN+rVV10 relaxation in VASP, with steps from PET-MAD, 6 runs (12 to 24 atoms): 246 to 776 s each on 16 vCPUs (AMD EPYC, Intel Xeon).", "a search of the faces with the learned potential PET-MAD, 2 runs (30 atoms): 320 to 1,049 s each on 16 vCPUs (AMD EPYC, Intel Xeon).", "a film's r²SCAN+rVV10 relaxation in VASP, with steps from PET-MAD, 3 runs (30 atoms): 323 to 379 s each on 16 vCPUs (AMD EPYC).", "a film's single points in VASP, in r²SCAN+rVV10, r²SCAN, PBEsol and the LDA, with Bader's charges by critic2 (30 atoms): 289 s on 16 vCPUs (AMD EPYC).", "a film's one-shot HSE06 single point in VASP, after one in r²SCAN+rVV10 (30 atoms): 243 s on 16 vCPUs (AMD EPYC).", "a film's HSE06 single point in VASP, after one in r²SCAN+rVV10 (30 atoms): 1,516 s on 32 vCPUs (AMD EPYC).", "a crystal's single points in VASP, in r²SCAN+rVV10, r²SCAN, PBEsol and the LDA, with Bader's charges by critic2 (12 atoms): 167 s on 8 vCPUs (AMD EPYC).", "a crystal's one-shot HSE06 single point in VASP, after one in r²SCAN+rVV10, 3 runs (12 atoms): 180 to 282 s each on 8 vCPUs (AMD EPYC).", "a crystal's HSE06 single point in VASP, after one in r²SCAN+rVV10, 3 runs (12 atoms): 856 to 929 s each on 32 vCPUs (AMD EPYC).", "a crystal's single points in VASP, in r²SCAN+rVV10, r²SCAN, PBEsol and the LDA, with Bader's charges by critic2, 2 runs (12 atoms): 261 to 322 s each on 16 vCPUs (AMD EPYC)."]}